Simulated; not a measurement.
{"formula": "La3NiAl3Sn2", "space_group": "P-62m", "property": "Mössbauer parameters", "of": {"nucleus": "119Sn"}, "method": {"name": "r²SCAN", "program": "dft", "known_error": "In our tests its isomer shifts missed 27 measured ones by 0.12 mm/s on average, and its splittings were typically a quarter off, and too large for tin(II)."}, "notes": ["The parameters are for atoms at rest. Velocities are for the γ ray of 23.87 keV. The splitting has the sign of eQVzz, for the excited level's tabulated quadrupole moment Q of −132 mb (Stone, IAEA, INDC(NDS)-0833, 2021).", "The isomer shift is against CaSnO₃ or SnO₂, from the density at the nucleus by a straight line that is fitted to the measured shifts of 27 sites. How well it ranks similar crystals hasn't been tested.", "Spin–orbit coupling is left out, which can move the gradients at and beside Sn. In our tests it moved some heavy elements' by next to nothing, and Bi's in Bi₂Se₃ by over half."], "structure": {"cell": {"a": 7.535, "c": 4.502}, "sites": [["La", "3f", 0.3835, 0, 0], ["Ni", "1a", 0, 0, 0], ["Al", "3g", 0.7891, 0, 0.5], ["Sn", "2d", "1/3", "2/3", 0.5]], "relaxed_in": "r²SCAN", "starting_structure": "a guess, made by putting other elements into a known structure and scaling its cell"}, "values": {"sites": {"Sn": {"isomer_shift_mm_per_s": 1.98, "quadrupole_splitting_mm_per_s": 1.74, "Vzz_1e21_V_per_m2": -20.9, "asymmetry": 0, "Vzz_axis": "along c"}}}, "ground_state": {"method": "r²SCAN", "program": "dft", "energy_above_hull_meV_per_atom": 122, "magnetic_order": "none"}, "notes_on_the_results": {"notes": ["By Löwdin's projections, Sn's valence shell holds 1.31 s and 2.91 p electrons, of which the p orbital along the axis of Vzz holds 1.11 electrons, and the two across it 0.90 each on average. These counts move charge from anions to cations, so they compare only between sites with like neighbours, and to about 0.03 electron. In our tests such counts followed large changes of a gradient, but not always those of about 10%. In a few test crystals an s electron was worth about +3.6 mm/s of shift, and a p electron −0.4."]}, "run_times": {"this_property": ["r²SCAN single point with electric field gradients (9 atoms, 2,178 k-points): 27 s on 16 vCPUs (AMD EPYC).", "r²SCAN single point with electric field gradients (9 atoms, 1,134 k-points): 47 s on 4 vCPUs (AMD EPYC).", "r²SCAN single point (9 atoms, 539 k-points): 30 s on 4 vCPUs (AMD EPYC).", "Together these used 12 vCPU-minutes."]}}